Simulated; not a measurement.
{"material": "amorphous Ge₀.₆Ga₀.₄O₁.₈ on 4H-SiC", "family": "amorphous insulators on GaN and silicon carbide", "design": {"channel": "4H-SiC", "host": "Ge", "guest": "Ga", "share": 0.4, "nitrogen": 0}, "what": "one periodic stack of amorphous Ge₀.₆Ga₀.₄O₁.₈ and 4H-SiC(0001), with two interfaces", "formula": "Ga16C120Ge24H24O84Si120", "method": "Quenched from the melt with the learned potential PET-MAD, and partly relaxed in r²SCAN with the channel's inner planes held. The barriers use this stack's line-up, HSE06 edges for the channel, and dielectric-dependent PBE0 edges for the vibrating glass. The channel is two mirrored halves, whose backs are capped with hydrogen and face each other across a gap.", "check_against_measurements": {"summary": "Barriers for holes were compared with 18 photoemission values from three groups, mostly of simple oxides on GaN. A change of insulator within one group's values was 0.63 eV off, against 1.03 eV for predicting no change, but among the metal oxides alone it was hardly better than predicting no change. Barriers for electrons failed the same check (1.6 eV off, no better than no change), and oxynitrides, the interface's own dipole and the other properties are unchecked.", "properties": {"barrier for holes": {"bar": "missed, with an error in a change of 0.63 eV, where 0.5 was allowed and predicting no change gives 1.03", "least_change_taken_as_resolved": "0.65 eV"}}, "failed": {"barrier for electrons": "an error in a change of 1.63 eV, against a bar of 0.50 and 1.60 for predicting no change"}}, "known_limit": "Against 12 measured cases on GaN and SiC, ten of this method's conduction edges were within about 0.8 eV, as often high as low. MgO's was about 3 eV too low, and that of an oxide of Al and Ti 1.5 eV too high. So a change in the barrier for electrons between insulators was no better than predicting none.", "caveats": ["By our own rule, a cell is partly crystallised if its cations' strongest Bragg peak is over half a perfect crystal's. Glassy ones have 0.15 to 0.4 of it, and some lie between.", "The hybrid's gaps of these glasses can miss those of real films by about 2 eV either way. Silica's is 9.9 eV against a measured 8.9 (Afanas'ev and Stesmans, 2000), and MgO's barriers on GaN are 2.3 eV for holes and 0.1 for electrons, against a measured 1.2 and 2.8 (Supardan and colleagues, 2019)."], "quench_ps": 13.8, "partly_crystallised": false, "strongest_bragg_peak_of_the_cations": 0.244, "barriers_ev": {"electrons": -0.235, "holes": 2.991}, "r2scan_gap_at_one_k_point_ev": 2.101, "largest_force_left_ev_angstrom": 0.748, "structure_from_learned_potential": {"lattice_angstrom": [[9.228, 5.328, 0.0], [-9.228, 5.328, 0.0], [0.0, 0.0, 47.126]], "sites_fractional": [["Si", 0.0032, 0.4971, 0.5832], ["Si", 0.1685, 0.836, 0.5839], ["Si", 0.002, 0.008, 0.5815], ["Si", 0.1709, 0.3392, 0.5811], ["Si", 0.3377, 0.6775, 0.5849], ["Si", 0.3342, 0.173, 0.5824], ["Si", 0.5013, 0.5016, 0.5826], ["Si", 0.669, 0.8378, 0.5813], ["Si", 0.4997, 0.0062, 0.5803], ["Si", 0.6669, 0.3331, 0.5834], ["Si", 0.8432, 0.6746, 0.5849], ["Si", 0.8344, 0.1669, 0.5798], ["C", 0.168, 0.6694, 0.5694], ["C", 0.3309, 0.0025, 0.5683], ["C", 0.1688, 0.1716, 0.5674], ["C", 0.3373, 0.509, 0.5689], ["C", 0.5018, 0.8383, 0.5681], ["C", 0.5027, 0.336, 0.5681], ["C", 0.6719, 0.6695, 0.5697], ["C", 0.8342, 0.0013, 0.5668], ["C", 0.6682, 0.1693, 0.5673], ["C", 0.8362, 0.5032, 0.5702], ["C", 0.0045, 0.8392, 0.5692], ["C", 0.0018, 0.3333, 0.5671], ["Si", 0.167, 0.6671, 0.5294], ["Si", 0.332, 0.0001, 0.5286], ["Si", 0.1671, 0.1675, 0.5282], ["Si", 0.334, 0.5023, 0.529], ["Si", 0.4998, 0.8335, 0.5285], ["Si", 0.5005, 0.3337, 0.5287], ["Si", 0.6679, 0.6666, 0.5293], ["Si", 0.8334, 0.0001, 0.5278], ["Si", 0.6668, 0.1673, 0.528], ["Si", 0.8336, 0.5008, 0.5296], ["Si", 0.0009, 0.834, 0.5291], ["Si", 0.0005, 0.3335, 0.528], ["C", 0.1667, 0.5, 0.5148], ["C", 0.3333, 0.8333, 0.5148], ["C", 0.1667, 1.0, 0.5148], ["C", 0.3333, 0.3333, 0.5148], ["C", 0.5, 0.6667, 0.5148], ["C", 0.5, 0.1667, 0.5148], ["C", 0.6667, 0.5, 0.5148], ["C", 0.8333, 0.8333, 0.5148], ["C", 0.6667, 1.0, 0.5148], ["C", 0.8333, 0.3333, 0.5148], ["C", 0.0, 0.6667, 0.5148], ["C", 0.0, 0.1667, 0.5148], ["Si", 0.1667, 0.5, 0.4747], ["Si", 0.3333, 0.8333, 0.4747], ["Si", 0.1667, 1.0, 0.4747], ["Si", 0.3333, 0.3333, 0.4747], ["Si", 0.5, 0.6667, 0.4747], ["Si", 0.5, 0.1667, 0.4747], ["Si", 0.6667, 0.5, 0.4747], ["Si", 0.8333, 0.8333, 0.4747], ["Si", 0.6667, 1.0, 0.4747], ["Si", 0.8333, 0.3333, 0.4747], ["Si", 0.0, 0.6667, 0.4747], ["Si", 0.0, 0.1667, 0.4747], ["C", 0.1667, 0.6667, 0.4613], ["C", 0.3333, 0.0, 0.4613], ["C", 0.1667, 0.1667, 0.4613], ["C", 0.3333, 0.5, 0.4613], ["C", 0.5, 0.8333, 0.4613], ["C", 0.5, 0.3333, 0.4613], ["C", 0.6667, 0.6667, 0.4613], ["C", 0.8333, 0.0, 0.4613], ["C", 0.6667, 0.1667, 0.4613], ["C", 0.8333, 0.5, 0.4613], ["C", 0.0, 0.8333, 0.4613], ["C", 0.0, 0.3333, 0.4613], ["Si", 0.1667, 0.6667, 0.4212], ["Si", 0.3333, 0.0, 0.4212], ["Si", 0.1667, 0.1667, 0.4212], ["Si", 0.3333, 0.5, 0.4212], ["Si", 0.5, 0.8333, 0.4212], ["Si", 0.5, 0.3333, 0.4212], ["Si", 0.6667, 0.6667, 0.4212], ["Si", 0.8333, 0.0, 0.4212], ["Si", 0.6667, 0.1667, 0.4212], ["Si", 0.8333, 0.5, 0.4212], ["Si", 0.0, 0.8333, 0.4212], ["Si", 0.0, 0.3333, 0.4212], ["C", 1.0, 0.5, 0.408], ["C", 0.1667, 0.8333, 0.408], ["C", 0.0, 0.0, 0.408], ["C", 0.1667, 0.3333, 0.408], ["C", 0.3333, 0.6667, 0.408], ["C", 0.3333, 0.1667, 0.408], ["C", 0.5, 0.5, 0.408], ["C", 0.6667, 0.8333, 0.408], ["C", 0.5, 1.0, 0.408], ["C", 0.6667, 0.3333, 0.408], ["C", 0.8333, 0.6667, 0.408], ["C", 0.8333, 0.1667, 0.408], ["Si", 1.0, 0.5, 0.3678], ["Si", 0.1667, 0.8333, 0.3678], ["Si", 0.0, 0.0, 0.3678], ["Si", 0.1667, 0.3333, 0.3678], ["Si", 0.3333, 0.6667, 0.3678], ["Si", 0.3333, 0.1667, 0.3678], ["Si", 0.5, 0.5, 0.3678], ["Si", 0.6667, 0.8333, 0.3678], ["Si", 0.5, 1.0, 0.3678], ["Si", 0.6667, 0.3333, 0.3678], ["Si", 0.8333, 0.6667, 0.3678], ["Si", 0.8333, 0.1667, 0.3678], ["C", 0.1667, 0.6667, 0.3544], ["C", 0.3333, 0.0, 0.3544], ["C", 0.1667, 0.1667, 0.3544], ["C", 0.3333, 0.5, 0.3544], ["C", 0.5, 0.8333, 0.3544], ["C", 0.5, 0.3333, 0.3544], ["C", 0.6667, 0.6667, 0.3544], ["C", 0.8333, 0.0, 0.3544], ["C", 0.6667, 0.1667, 0.3544], ["C", 0.8333, 0.5, 0.3544], ["C", 0.0, 0.8333, 0.3544], ["C", 0.0, 0.3333, 0.3544], ["H", 0.1667, 0.6667, 0.3317], ["H", 0.3333, 0.0, 0.3317], ["H", 0.1667, 0.1667, 0.3317], ["H", 0.3333, 0.5, 0.3317], ["H", 0.5, 0.8333, 0.3317], ["H", 0.5, 0.3333, 0.3317], ["H", 0.6667, 0.6667, 0.3317], ["H", 0.8333, 0.0, 0.3317], ["H", 0.6667, 0.1667, 0.3317], ["H", 0.8333, 0.5, 0.3317], ["H", 0.0, 0.8333, 0.3317], ["H", 0.0, 0.3333, 0.3317], ["Si", 0.9967, 0.496, 0.0], ["Si", 0.1647, 0.831, 0.9988], ["Si", 0.9982, 0.9998, 0.0006], ["Si", 0.1664, 0.3347, 0.0001], ["Si", 0.3349, 0.6704, 0.0004], ["Si", 0.333, 0.1671, 0.0001], ["Si", 0.4974, 0.5032, 0.9989], ["Si", 0.6664, 0.8333, 1.0], ["Si", 0.5053, 0.0021, 0.0002], ["Si", 0.6676, 0.3331, 0.9993], ["Si", 0.8277, 0.6595, 0.9988], ["Si", 0.8353, 0.1685, 0.9999], ["C", 0.1642, 0.6668, 0.0125], ["C", 0.3326, 0.9979, 0.012], ["C", 0.1668, 0.1667, 0.0134], ["C", 0.3324, 0.5016, 0.0135], ["C", 0.5011, 0.8355, 0.0143], ["C", 0.4996, 0.3344, 0.012], ["C", 0.6655, 0.6659, 0.0132], ["C", 0.834, 0.0007, 0.0133], ["C", 0.6676, 0.1682, 0.0137], ["C", 0.8319, 0.4974, 0.0136], ["C", 0.9987, 0.8309, 0.012], ["C", 0.0005, 0.3332, 0.014], ["Si", 0.1661, 0.6672, 0.0531], ["Si", 0.3328, 0.9989, 0.053], ["Si", 0.1667, 0.167, 0.0534], ["Si", 0.3335, 0.5005, 0.0532], ["Si", 0.5005, 0.8338, 0.0536], ["Si", 0.5001, 0.3339, 0.0528], ["Si", 0.6662, 0.6662, 0.053], ["Si", 0.8334, 0.0002, 0.0533], ["Si", 0.6671, 0.1671, 0.0534], ["Si", 0.8327, 0.4992, 0.0532], ["Si", 0.9999, 0.8324, 0.0529], ["Si", 1.0, 0.3333, 0.0535], ["C", 0.1667, 0.5, 0.0667], ["C", 0.3333, 0.8333, 0.0667], ["C", 0.1667, 1.0, 0.0667], ["C", 0.3333, 0.3333, 0.0667], ["C", 0.5, 0.6667, 0.0667], ["C", 0.5, 0.1667, 0.0667], ["C", 0.6667, 0.5, 0.0667], ["C", 0.8333, 0.8333, 0.0667], ["C", 0.6667, 1.0, 0.0667], ["C", 0.8333, 0.3333, 0.0667], ["C", 0.0, 0.6667, 0.0667], ["C", 0.0, 0.1667, 0.0667], ["Si", 0.1667, 0.5, 0.1069], ["Si", 0.3333, 0.8333, 0.1069], ["Si", 0.1667, 1.0, 0.1069], ["Si", 0.3333, 0.3333, 0.1069], ["Si", 0.5, 0.6667, 0.1069], ["Si", 0.5, 0.1667, 0.1069], ["Si", 0.6667, 0.5, 0.1069], ["Si", 0.8333, 0.8333, 0.1069], ["Si", 0.6667, 1.0, 0.1069], ["Si", 0.8333, 0.3333, 0.1069], ["Si", 0.0, 0.6667, 0.1069], ["Si", 0.0, 0.1667, 0.1069], ["C", 0.1667, 0.6667, 0.1202], ["C", 0.3333, 0.0, 0.1202], ["C", 0.1667, 0.1667, 0.1202], ["C", 0.3333, 0.5, 0.1202], ["C", 0.5, 0.8333, 0.1202], ["C", 0.5, 0.3333, 0.1202], ["C", 0.6667, 0.6667, 0.1202], ["C", 0.8333, 0.0, 0.1202], ["C", 0.6667, 0.1667, 0.1202], ["C", 0.8333, 0.5, 0.1202], ["C", 0.0, 0.8333, 0.1202], ["C", 0.0, 0.3333, 0.1202], ["Si", 0.1667, 0.6667, 0.1603], ["Si", 0.3333, 0.0, 0.1603], ["Si", 0.1667, 0.1667, 0.1603], ["Si", 0.3333, 0.5, 0.1603], ["Si", 0.5, 0.8333, 0.1603], ["Si", 0.5, 0.3333, 0.1603], ["Si", 0.6667, 0.6667, 0.1603], ["Si", 0.8333, 0.0, 0.1603], ["Si", 0.6667, 0.1667, 0.1603], ["Si", 0.8333, 0.5, 0.1603], ["Si", 0.0, 0.8333, 0.1603], ["Si", 0.0, 0.3333, 0.1603], ["C", 1.0, 0.5, 0.1735], ["C", 0.1667, 0.8333, 0.1735], ["C", 0.0, 0.0, 0.1735], ["C", 0.1667, 0.3333, 0.1735], ["C", 0.3333, 0.6667, 0.1735], ["C", 0.3333, 0.1667, 0.1735], ["C", 0.5, 0.5, 0.1735], ["C", 0.6667, 0.8333, 0.1735], ["C", 0.5, 1.0, 0.1735], ["C", 0.6667, 0.3333, 0.1735], ["C", 0.8333, 0.6667, 0.1735], ["C", 0.8333, 0.1667, 0.1735], ["Si", 1.0, 0.5, 0.2137], ["Si", 0.1667, 0.8333, 0.2137], ["Si", 0.0, 0.0, 0.2137], ["Si", 0.1667, 0.3333, 0.2137], ["Si", 0.3333, 0.6667, 0.2137], ["Si", 0.3333, 0.1667, 0.2137], ["Si", 0.5, 0.5, 0.2137], ["Si", 0.6667, 0.8333, 0.2137], ["Si", 0.5, 1.0, 0.2137], ["Si", 0.6667, 0.3333, 0.2137], ["Si", 0.8333, 0.6667, 0.2137], ["Si", 0.8333, 0.1667, 0.2137], ["C", 0.1667, 0.6667, 0.2271], ["C", 0.3333, 0.0, 0.2271], ["C", 0.1667, 0.1667, 0.2271], ["C", 0.3333, 0.5, 0.2271], ["C", 0.5, 0.8333, 0.2271], ["C", 0.5, 0.3333, 0.2271], ["C", 0.6667, 0.6667, 0.2271], ["C", 0.8333, 0.0, 0.2271], ["C", 0.6667, 0.1667, 0.2271], ["C", 0.8333, 0.5, 0.2271], ["C", 0.0, 0.8333, 0.2271], ["C", 0.0, 0.3333, 0.2271], ["H", 0.1667, 0.6667, 0.2498], ["H", 0.3333, 0.0, 0.2498], ["H", 0.1667, 0.1667, 0.2498], ["H", 0.3333, 0.5, 0.2498], ["H", 0.5, 0.8333, 0.2498], ["H", 0.5, 0.3333, 0.2498], ["H", 0.6667, 0.6667, 0.2498], ["H", 0.8333, 0.0, 0.2498], ["H", 0.6667, 0.1667, 0.2498], ["H", 0.8333, 0.5, 0.2498], ["H", 0.0, 0.8333, 0.2498], ["H", 0.0, 0.3333, 0.2498], ["Ge", 0.5181, 0.6856, 0.7209], ["Ge", 0.0543, 0.1478, 0.8997], ["O", 0.9256, 0.6236, 0.9155], ["O", 0.6136, 0.8234, 0.8707], ["Ga", 0.5038, 0.6669, 0.8409], ["Ga", 0.3089, 0.093, 0.7991], ["O", 0.0173, 0.082, 0.7195], ["O", 0.5235, 0.01, 0.9651], ["O", 0.6754, 0.8456, 0.615], ["O", 0.3526, 0.7115, 0.6187], ["Ge", 0.486, 0.5267, 0.9279], ["O", 0.5277, 0.7497, 0.7547], ["O", 0.8172, 0.6401, 0.9653], ["O", 0.3212, 0.1982, 0.7201], ["O", 0.2493, 0.7618, 0.7356], ["O", 0.3688, 0.8395, 0.9199], ["O", 0.5821, 0.9754, 0.6562], ["O", 0.004, 0.2794, 0.9121], ["O", 0.1646, 0.334, 0.9657], ["Ge", 0.0123, 0.7709, 0.6478], ["O", 0.4767, 0.7906, 0.6996], ["O", 0.1103, 0.385, 0.7312], ["O", 0.6733, 0.4662, 0.6758], ["O", 0.8551, 0.4191, 0.7115], ["Ga", 0.6874, 0.165, 0.9446], ["O", 0.106, 0.9621, 0.6582], ["O", 0.8852, 0.7571, 0.6758], ["Ge", 0.6635, 0.8697, 0.6511], ["Ge", 0.7351, 0.9959, 0.8862], ["Ge", 0.3939, 0.4008, 0.8086], ["Ge", 0.4163, 0.3733, 0.7344], ["O", 0.5982, 0.4407, 0.7409], ["O", 0.1992, 0.3197, 0.8123], ["Ge", 0.3776, 0.8788, 0.8323], ["O", 0.3394, 0.6208, 0.8677], ["Ga", 0.0924, 0.4211, 0.944], ["O", 0.6499, 0.0043, 0.9176], ["Ga", 0.1575, 0.3879, 0.77], ["O", 0.6705, 0.326, 0.9643], ["O", 0.8937, 0.0484, 0.8202], ["O", 0.3112, 0.8898, 0.6765], ["O", 0.1914, 0.7597, 0.8371], ["O", 0.1384, 0.2365, 0.8673], ["Ge", 0.8792, 0.3215, 0.8903], ["Ge", 0.157, 0.0665, 0.7357], ["O", 0.163, 0.0853, 0.9148], ["O", 0.7989, 0.1655, 0.869], ["O", 0.4478, 0.2747, 0.8087], ["O", 0.1529, 0.0106, 0.8285], ["Ga", 0.8511, 0.4651, 0.6738], ["O", 0.163, 0.8489, 0.9579], ["O", 0.4442, 0.9255, 0.867], ["O", 0.1764, 0.8343, 0.6191], ["O", 0.2121, 0.5661, 0.7837], ["O", 0.3268, 0.1854, 0.6161], ["Ga", 0.8583, 0.7872, 0.7394], ["Ga", 0.0909, 0.7394, 0.7533], ["O", 0.8313, 0.9695, 0.6666], ["Ga", 0.7624, 0.4983, 0.9375], ["O", 0.8446, 0.8831, 0.7695], ["O", 0.8318, 0.1649, 0.6145], ["O", 0.3218, 0.1537, 0.965], ["Ga", 0.6766, 0.1649, 0.6362], ["Ge", 0.6588, 0.1116, 0.7473], ["O", 0.784, 0.121, 0.7213], ["O", 0.3996, 0.9919, 0.8044], ["O", 0.6789, 0.0264, 0.7779], ["Ga", 0.3016, 0.4269, 0.8749], ["O", 0.5047, 0.5912, 0.8036], ["Ge", 0.0067, 0.049, 0.6522], ["O", 0.4128, 0.5023, 0.7119], ["Ga", 0.9976, 0.3192, 0.637], ["Ga", 0.4055, 0.6777, 0.7835], ["O", 0.8724, 0.6963, 0.6191], ["Ge", 0.3493, 0.3412, 0.639], ["Ge", 0.9809, 0.6513, 0.8796], ["O", 0.0588, 0.7866, 0.7888], ["O", 0.0061, 0.0003, 0.9655], ["Ge", 0.4306, 0.7794, 0.8894], ["O", 0.6618, 0.312, 0.6171], ["O", 0.1893, 0.0911, 0.7718], ["O", 0.4847, 0.5028, 0.9647], ["O", 0.7157, 0.2864, 0.7608], ["O", 0.3419, 0.3934, 0.7669], ["O", 0.0619, 0.2266, 0.6621], ["O", 0.4996, 0.6976, 0.9183], ["Ge", 0.1618, 0.024, 0.9489], ["O", 0.0214, 0.6246, 0.6624], ["O", 0.4924, 0.0226, 0.6144], ["Ge", 0.7594, 0.4359, 0.7386], ["O", 0.174, 0.3431, 0.6154], ["O", 0.5844, 0.6884, 0.6633], ["O", 0.6593, 0.8357, 0.9661], ["O", 0.8813, 0.6224, 0.7489], ["O", 0.3384, 0.6891, 0.9665], ["O", 0.0112, 0.4753, 0.6164], ["Ge", 0.1708, 0.7349, 0.9252], ["Ge", 0.7044, 0.6398, 0.6778], ["O", 0.4408, 0.465, 0.8485], ["O", 0.8382, 0.1781, 0.9656], ["O", 0.997, 0.493, 0.9656], ["O", 0.0624, 0.8752, 0.731], ["O", 0.8939, 0.9882, 0.8925], ["O", 0.9288, 0.7178, 0.8498], ["O", 0.6992, 0.714, 0.7148], ["O", 0.4909, 0.0335, 0.7301], ["O", 0.953, 0.4756, 0.8691], ["O", 0.766, 0.3183, 0.9172], ["Ga", 0.083, 0.1434, 0.8297], ["O", 0.9749, 0.1998, 0.7686], ["Ge", 0.0709, 0.8131, 0.8245], ["Ge", 0.8424, 0.0295, 0.7844], ["Ge", 0.968, 0.2111, 0.7284], ["O", 0.9893, 0.0204, 0.6149], ["O", 0.1538, 0.5665, 0.9183], ["O", 0.4903, 0.4899, 0.6164], ["Ge", 0.3752, 0.8729, 0.7094], ["Ga", 0.5072, 0.832, 0.9471], ["O", 0.4644, 0.7886, 0.8178], ["Ga", 0.3653, 0.8677, 0.64], ["O", 0.6219, 0.501, 0.9151], ["O", 0.1494, 0.7974, 0.8915], ["O", 0.8324, 0.2958, 0.6594], ["O", 0.3173, 0.4037, 0.9123]]}, "structure_after_r2scan": {"lattice_angstrom": [[9.228, 5.328, 0.0], [-9.228, 5.328, 0.0], [0.0, 0.0, 47.126]], "sites_fractional": [["Si", 0.0007, 0.5017, 0.5803], ["Si", 0.166, 0.8307, 0.5825], ["Si", 0.0008, 0.004, 0.5808], ["Si", 0.1619, 0.3367, 0.5775], ["Si", 0.3348, 0.673, 0.5834], ["Si", 0.3305, 0.167, 0.5809], ["Si", 0.4922, 0.4948, 0.5838], ["Si", 0.6685, 0.8377, 0.582], ["Si", 0.4977, 0.001, 0.5807], ["Si", 0.6663, 0.3297, 0.5834], ["Si", 0.8408, 0.6706, 0.5846], ["Si", 0.8309, 0.1638, 0.5784], ["C", 0.1678, 0.6683, 0.568], ["C", 0.3299, 0.9995, 0.5687], ["C", 0.1665, 0.1699, 0.5671], ["C", 0.3332, 0.5043, 0.5688], ["C", 0.5009, 0.8353, 0.5684], ["C", 0.5, 0.3335, 0.5694], ["C", 0.6658, 0.6646, 0.5721], ["C", 0.8337, 0.999, 0.567], ["C", 0.6645, 0.1656, 0.5675], ["C", 0.8314, 0.5007, 0.5695], ["C", 0.0019, 0.8359, 0.5691], ["C", 0.9959, 0.333, 0.5662], ["Si", 0.1673, 0.6673, 0.5282], ["Si", 0.3322, 0.9995, 0.5283], ["Si", 0.1666, 0.1668, 0.5275], ["Si", 0.3341, 0.5017, 0.5283], ["Si", 0.5001, 0.8335, 0.5284], ["Si", 0.5006, 0.3338, 0.5288], ["Si", 0.6664, 0.6654, 0.5295], ["Si", 0.8332, 0.9994, 0.5276], ["Si", 0.6659, 0.1663, 0.5278], ["Si", 0.8325, 0.5003, 0.5289], ["Si", 0.0004, 0.8333, 0.5287], ["Si", 0.9991, 0.3333, 0.527], ["C", 0.1667, 0.5, 0.5148], ["C", 0.3333, 0.8333, 0.5148], ["C", 0.1667, 1.0, 0.5148], ["C", 0.3333, 0.3333, 0.5148], ["C", 0.5, 0.6667, 0.5148], ["C", 0.5, 0.1667, 0.5148], ["C", 0.6667, 0.5, 0.5148], ["C", 0.8333, 0.8333, 0.5148], ["C", 0.6667, 1.0, 0.5148], ["C", 0.8333, 0.3333, 0.5148], ["C", 0.0, 0.6667, 0.5148], ["C", 0.0, 0.1667, 0.5148], ["Si", 0.1667, 0.5, 0.4747], ["Si", 0.3333, 0.8333, 0.4747], ["Si", 0.1667, 1.0, 0.4747], ["Si", 0.3333, 0.3333, 0.4747], ["Si", 0.5, 0.6667, 0.4747], ["Si", 0.5, 0.1667, 0.4747], ["Si", 0.6667, 0.5, 0.4747], ["Si", 0.8333, 0.8333, 0.4747], ["Si", 0.6667, 1.0, 0.4747], ["Si", 0.8333, 0.3333, 0.4747], ["Si", 0.0, 0.6667, 0.4747], ["Si", 0.0, 0.1667, 0.4747], ["C", 0.1667, 0.6667, 0.4613], ["C", 0.3333, 0.0, 0.4613], ["C", 0.1667, 0.1667, 0.4613], ["C", 0.3333, 0.5, 0.4613], ["C", 0.5, 0.8333, 0.4613], ["C", 0.5, 0.3333, 0.4613], ["C", 0.6667, 0.6667, 0.4613], ["C", 0.8333, 0.0, 0.4613], ["C", 0.6667, 0.1667, 0.4613], ["C", 0.8333, 0.5, 0.4613], ["C", 0.0, 0.8333, 0.4613], ["C", 0.0, 0.3333, 0.4613], ["Si", 0.1667, 0.6667, 0.4212], ["Si", 0.3333, 0.0, 0.4212], ["Si", 0.1667, 0.1667, 0.4212], ["Si", 0.3333, 0.5, 0.4212], ["Si", 0.5, 0.8333, 0.4212], ["Si", 0.5, 0.3333, 0.4212], ["Si", 0.6667, 0.6667, 0.4212], ["Si", 0.8333, 0.0, 0.4212], ["Si", 0.6667, 0.1667, 0.4212], ["Si", 0.8333, 0.5, 0.4212], ["Si", 0.0, 0.8333, 0.4212], ["Si", 0.0, 0.3333, 0.4212], ["C", 1.0, 0.5, 0.408], ["C", 0.1667, 0.8333, 0.408], ["C", 0.0, 0.0, 0.408], ["C", 0.1667, 0.3333, 0.408], ["C", 0.3333, 0.6667, 0.408], ["C", 0.3333, 0.1667, 0.408], ["C", 0.5, 0.5, 0.408], ["C", 0.6667, 0.8333, 0.408], ["C", 0.5, 1.0, 0.408], ["C", 0.6667, 0.3333, 0.408], ["C", 0.8333, 0.6667, 0.408], ["C", 0.8333, 0.1667, 0.408], ["Si", 1.0, 0.5, 0.3678], ["Si", 0.1667, 0.8333, 0.3678], ["Si", 0.0, 0.0, 0.3678], ["Si", 0.1667, 0.3333, 0.3678], ["Si", 0.3333, 0.6667, 0.3678], ["Si", 0.3333, 0.1667, 0.3678], ["Si", 0.5, 0.5, 0.3678], ["Si", 0.6667, 0.8333, 0.3678], ["Si", 0.5, 1.0, 0.3678], ["Si", 0.6667, 0.3333, 0.3678], ["Si", 0.8333, 0.6667, 0.3678], ["Si", 0.8333, 0.1667, 0.3678], ["C", 0.1667, 0.6667, 0.3544], ["C", 0.3333, 0.0, 0.3544], ["C", 0.1667, 0.1667, 0.3544], ["C", 0.3333, 0.5, 0.3544], ["C", 0.5, 0.8333, 0.3544], ["C", 0.5, 0.3333, 0.3544], ["C", 0.6667, 0.6667, 0.3544], ["C", 0.8333, 0.0, 0.3544], ["C", 0.6667, 0.1667, 0.3544], ["C", 0.8333, 0.5, 0.3544], ["C", 0.0, 0.8333, 0.3544], ["C", 0.0, 0.3333, 0.3544], ["H", 0.1667, 0.6667, 0.3317], ["H", 0.3333, 0.0, 0.3317], ["H", 0.1667, 0.1667, 0.3317], ["H", 0.3333, 0.5, 0.3317], ["H", 0.5, 0.8333, 0.3317], ["H", 0.5, 0.3333, 0.3317], ["H", 0.6667, 0.6667, 0.3317], ["H", 0.8333, 0.0, 0.3317], ["H", 0.6667, 0.1667, 0.3317], ["H", 0.8333, 0.5, 0.3317], ["H", 0.0, 0.8333, 0.3317], ["H", 0.0, 0.3333, 0.3317], ["Si", 0.9991, 0.5001, 0.0004], ["Si", 0.165, 0.8318, 0.9997], ["Si", 0.9987, 0.9983, 0.0005], ["Si", 0.1661, 0.3317, 0.0008], ["Si", 0.3297, 0.6686, 0.0005], ["Si", 0.3322, 0.165, 0.0001], ["Si", 0.4946, 0.5011, 0.0001], ["Si", 0.6656, 0.8304, 0.0003], ["Si", 0.5045, 0.9997, 0.9999], ["Si", 0.6679, 0.3325, 0.9997], ["Si", 0.8263, 0.6587, 0.9986], ["Si", 0.838, 0.1705, 0.0003], ["C", 0.1641, 0.6676, 0.0133], ["C", 0.3346, 0.9983, 0.0123], ["C", 0.1666, 0.1649, 0.0138], ["C", 0.3302, 0.5015, 0.0137], ["C", 0.499, 0.8325, 0.0135], ["C", 0.4994, 0.3333, 0.0119], ["C", 0.6646, 0.6642, 0.0134], ["C", 0.8335, 0.0005, 0.0127], ["C", 0.6679, 0.1665, 0.0131], ["C", 0.832, 0.4974, 0.0134], ["C", 0.9969, 0.8294, 0.0123], ["C", 0.0009, 0.3346, 0.014], ["Si", 0.1661, 0.6671, 0.0535], ["Si", 0.3335, 0.9993, 0.0531], ["Si", 0.1667, 0.1664, 0.0536], ["Si", 0.3328, 0.5007, 0.0535], ["Si", 0.4997, 0.833, 0.0535], ["Si", 0.5, 0.3335, 0.0529], ["Si", 0.6663, 0.666, 0.0532], ["Si", 0.8336, 0.0003, 0.0532], ["Si", 0.667, 0.1667, 0.0533], ["Si", 0.8329, 0.4994, 0.0533], ["Si", 0.9992, 0.832, 0.053], ["Si", 1.0, 0.3336, 0.0536], ["C", 0.1667, 0.5, 0.0667], ["C", 0.3333, 0.8333, 0.0667], ["C", 0.1667, 1.0, 0.0667], ["C", 0.3333, 0.3333, 0.0667], ["C", 0.5, 0.6667, 0.0667], ["C", 0.5, 0.1667, 0.0667], ["C", 0.6667, 0.5, 0.0667], ["C", 0.8333, 0.8333, 0.0667], ["C", 0.6667, 1.0, 0.0667], ["C", 0.8333, 0.3333, 0.0667], ["C", 0.0, 0.6667, 0.0667], ["C", 0.0, 0.1667, 0.0667], ["Si", 0.1667, 0.5, 0.1069], ["Si", 0.3333, 0.8333, 0.1069], ["Si", 0.1667, 1.0, 0.1069], ["Si", 0.3333, 0.3333, 0.1069], ["Si", 0.5, 0.6667, 0.1069], ["Si", 0.5, 0.1667, 0.1069], ["Si", 0.6667, 0.5, 0.1069], ["Si", 0.8333, 0.8333, 0.1069], ["Si", 0.6667, 1.0, 0.1069], ["Si", 0.8333, 0.3333, 0.1069], ["Si", 0.0, 0.6667, 0.1069], ["Si", 0.0, 0.1667, 0.1069], ["C", 0.1667, 0.6667, 0.1202], ["C", 0.3333, 0.0, 0.1202], ["C", 0.1667, 0.1667, 0.1202], ["C", 0.3333, 0.5, 0.1202], ["C", 0.5, 0.8333, 0.1202], ["C", 0.5, 0.3333, 0.1202], ["C", 0.6667, 0.6667, 0.1202], ["C", 0.8333, 0.0, 0.1202], ["C", 0.6667, 0.1667, 0.1202], ["C", 0.8333, 0.5, 0.1202], ["C", 0.0, 0.8333, 0.1202], ["C", 0.0, 0.3333, 0.1202], ["Si", 0.1667, 0.6667, 0.1603], ["Si", 0.3333, 0.0, 0.1603], ["Si", 0.1667, 0.1667, 0.1603], ["Si", 0.3333, 0.5, 0.1603], ["Si", 0.5, 0.8333, 0.1603], ["Si", 0.5, 0.3333, 0.1603], ["Si", 0.6667, 0.6667, 0.1603], ["Si", 0.8333, 0.0, 0.1603], ["Si", 0.6667, 0.1667, 0.1603], ["Si", 0.8333, 0.5, 0.1603], ["Si", 0.0, 0.8333, 0.1603], ["Si", 0.0, 0.3333, 0.1603], ["C", 1.0, 0.5, 0.1735], ["C", 0.1667, 0.8333, 0.1735], ["C", 0.0, 0.0, 0.1735], ["C", 0.1667, 0.3333, 0.1735], ["C", 0.3333, 0.6667, 0.1735], ["C", 0.3333, 0.1667, 0.1735], ["C", 0.5, 0.5, 0.1735], ["C", 0.6667, 0.8333, 0.1735], ["C", 0.5, 1.0, 0.1735], ["C", 0.6667, 0.3333, 0.1735], ["C", 0.8333, 0.6667, 0.1735], ["C", 0.8333, 0.1667, 0.1735], ["Si", 1.0, 0.5, 0.2137], ["Si", 0.1667, 0.8333, 0.2137], ["Si", 0.0, 0.0, 0.2137], ["Si", 0.1667, 0.3333, 0.2137], ["Si", 0.3333, 0.6667, 0.2137], ["Si", 0.3333, 0.1667, 0.2137], ["Si", 0.5, 0.5, 0.2137], ["Si", 0.6667, 0.8333, 0.2137], ["Si", 0.5, 1.0, 0.2137], ["Si", 0.6667, 0.3333, 0.2137], ["Si", 0.8333, 0.6667, 0.2137], ["Si", 0.8333, 0.1667, 0.2137], ["C", 0.1667, 0.6667, 0.2271], ["C", 0.3333, 0.0, 0.2271], ["C", 0.1667, 0.1667, 0.2271], ["C", 0.3333, 0.5, 0.2271], ["C", 0.5, 0.8333, 0.2271], ["C", 0.5, 0.3333, 0.2271], ["C", 0.6667, 0.6667, 0.2271], ["C", 0.8333, 0.0, 0.2271], ["C", 0.6667, 0.1667, 0.2271], ["C", 0.8333, 0.5, 0.2271], ["C", 0.0, 0.8333, 0.2271], ["C", 0.0, 0.3333, 0.2271], ["H", 0.1667, 0.6667, 0.2498], ["H", 0.3333, 0.0, 0.2498], ["H", 0.1667, 0.1667, 0.2498], ["H", 0.3333, 0.5, 0.2498], ["H", 0.5, 0.8333, 0.2498], ["H", 0.5, 0.3333, 0.2498], ["H", 0.6667, 0.6667, 0.2498], ["H", 0.8333, 0.0, 0.2498], ["H", 0.6667, 0.1667, 0.2498], ["H", 0.8333, 0.5, 0.2498], ["H", 0.0, 0.8333, 0.2498], ["H", 0.0, 0.3333, 0.2498], ["Ge", 0.5181, 0.6584, 0.7217], ["Ge", 0.0491, 0.1125, 0.9003], ["O", 0.8379, 0.5656, 0.9072], ["O", 0.6136, 0.7774, 0.871], ["Ga", 0.5037, 0.6317, 0.8421], ["Ga", 0.3075, 0.0582, 0.8004], ["O", 0.0232, 0.0626, 0.72], ["O", 0.5279, 0.0032, 0.9643], ["O", 0.6834, 0.8606, 0.6158], ["O", 0.3459, 0.6934, 0.6179], ["Ge", 0.446, 0.4798, 0.93], ["O", 0.5283, 0.7165, 0.7557], ["O", 0.8111, 0.6361, 0.9648], ["O", 0.3217, 0.1701, 0.7208], ["O", 0.2434, 0.7334, 0.7349], ["O", 0.3705, 0.8107, 0.919], ["O", 0.6139, 0.9942, 0.6596], ["O", 0.9806, 0.2279, 0.9125], ["O", 0.1607, 0.3239, 0.9666], ["Ge", 0.0163, 0.758, 0.6464], ["O", 0.475, 0.7622, 0.7005], ["O", 0.0998, 0.3578, 0.7344], ["O", 0.6848, 0.4705, 0.6751], ["O", 0.841, 0.3896, 0.7117], ["Ga", 0.6825, 0.1586, 0.9456], ["O", 0.1303, 0.9485, 0.6576], ["O", 0.8967, 0.7706, 0.6731], ["Ge", 0.6999, 0.8966, 0.6519], ["Ge", 0.7331, 0.9566, 0.8849], ["Ge", 0.391, 0.3658, 0.8106], ["Ge", 0.4142, 0.3463, 0.735], ["O", 0.5965, 0.4168, 0.7422], ["O", 0.1948, 0.2827, 0.8123], ["Ge", 0.3918, 0.8549, 0.8332], ["O", 0.3354, 0.5887, 0.8676], ["Ga", 0.0406, 0.3617, 0.9463], ["O", 0.6529, 0.9663, 0.9166], ["Ga", 0.1554, 0.356, 0.7728], ["O", 0.6745, 0.3226, 0.9644], ["O", 0.8893, 0.0102, 0.8218], ["O", 0.3201, 0.8678, 0.6759], ["O", 0.2089, 0.7419, 0.8413], ["O", 0.1298, 0.2023, 0.8673], ["Ge", 0.865, 0.2762, 0.8892], ["Ge", 0.1567, 0.0384, 0.7367], ["O", 0.1558, 0.0466, 0.9148], ["O", 0.7877, 0.1236, 0.867], ["O", 0.4463, 0.2415, 0.809], ["O", 0.1541, 0.979, 0.8294], ["Ga", 0.8556, 0.4589, 0.6756], ["O", 0.1679, 0.8415, 0.9621], ["O", 0.4628, 0.8988, 0.8676], ["O", 0.1734, 0.8189, 0.6181], ["O", 0.2144, 0.5373, 0.7854], ["O", 0.3129, 0.1718, 0.616], ["Ga", 0.8544, 0.7543, 0.742], ["Ga", 0.092, 0.7135, 0.7551], ["O", 0.8768, 0.0162, 0.6649], ["Ga", 0.7341, 0.4887, 0.9386], ["O", 0.8385, 0.8484, 0.7717], ["O", 0.8346, 0.1683, 0.6136], ["O", 0.3195, 0.1476, 0.965], ["Ga", 0.6753, 0.158, 0.6363], ["Ge", 0.6542, 0.0802, 0.7488], ["O", 0.7814, 0.0894, 0.7234], ["O", 0.4058, 0.9637, 0.805], ["O", 0.675, 0.9956, 0.7794], ["Ga", 0.2868, 0.3933, 0.8751], ["O", 0.5046, 0.5553, 0.8048], ["Ge", 0.0411, 0.0429, 0.6515], ["O", 0.4153, 0.4757, 0.7115], ["Ga", 0.9829, 0.3359, 0.6315], ["Ga", 0.4079, 0.644, 0.7849], ["O", 0.8732, 0.6879, 0.6191], ["Ge", 0.2903, 0.3108, 0.6302], ["Ge", 0.9747, 0.6088, 0.8846], ["O", 0.0694, 0.7514, 0.7918], ["O", 0.0087, 0.9956, 0.9654], ["Ge", 0.432, 0.7446, 0.8897], ["O", 0.6628, 0.3055, 0.6175], ["O", 0.1894, 0.0567, 0.7726], ["O", 0.4728, 0.5037, 0.9663], ["O", 0.7128, 0.2565, 0.762], ["O", 0.3385, 0.3635, 0.7671], ["O", 0.1653, 0.2336, 0.6588], ["O", 0.4853, 0.659, 0.9191], ["Ge", 0.1622, 0.0043, 0.9501], ["O", 0.0237, 0.6175, 0.6642], ["O", 0.491, 0.0077, 0.6158], ["Ge", 0.7549, 0.4072, 0.7403], ["O", 0.152, 0.3387, 0.6134], ["O", 0.6151, 0.7121, 0.6629], ["O", 0.661, 0.8284, 0.9664], ["O", 0.8802, 0.5928, 0.7511], ["O", 0.3268, 0.695, 0.9655], ["O", 0.011, 0.4958, 0.6142], ["Ge", 0.193, 0.682, 0.9345], ["Ge", 0.7197, 0.6451, 0.6773], ["O", 0.4297, 0.4263, 0.8496], ["O", 0.8506, 0.1935, 0.9651], ["O", 0.0111, 0.5057, 0.9654], ["O", 0.0568, 0.8458, 0.7326], ["O", 0.8953, 0.9536, 0.8892], ["O", 0.9454, 0.6878, 0.8532], ["O", 0.7039, 0.6957, 0.7153], ["O", 0.487, 0.0024, 0.7314], ["O", 0.962, 0.4404, 0.8717], ["O", 0.7519, 0.2775, 0.9152], ["Ga", 0.0789, 0.1072, 0.8311], ["O", 0.9724, 0.1631, 0.7708], ["Ge", 0.0797, 0.7803, 0.8278], ["Ge", 0.8363, 0.9948, 0.7865], ["Ge", 0.9643, 0.1808, 0.7316], ["O", 0.0035, 0.0207, 0.6149], ["O", 0.1465, 0.5118, 0.9212], ["O", 0.4516, 0.4654, 0.6192], ["Ge", 0.3741, 0.8451, 0.7095], ["Ga", 0.52, 0.824, 0.945], ["O", 0.4708, 0.7579, 0.8184], ["Ga", 0.3531, 0.8453, 0.6383], ["O", 0.5651, 0.4278, 0.9194], ["O", 0.1209, 0.7373, 0.9053], ["O", 0.8479, 0.2973, 0.6591], ["O", 0.2851, 0.3579, 0.9123]]}, "definitions": "The barrier for holes is the channel's valence edge less the insulator's, and that for electrons is the insulator's conduction edge less the channel's. By our own rule, the glass's valence edge passes over one filled level for every 20 anions, which in oxides usually puts it 0.2 to 0.7 eV under the highest, and with nitrogen can put it further. Its conduction edge passes over up to as many empty levels that are spread over fewer than ten atoms.", "run_times": ["r²SCAN and HSE06 on the channel's crystal (8 atoms): 8 s on 16 vCPUs (Intel Xeon).", "melt, quench and vibrations of the glass with PET-MAD, 6 runs (112 atoms): 1,883 to 3,172 s each on 4 vCPUs (AMD EPYC).", "r²SCAN relaxation of the glass in the DFT code, 6 runs (112 atoms): 170 to 503 s each on 16 vCPUs (AMD EPYC, Intel Xeon).", "levels of the glass in the DFT code, once with HSE06 and twice with dielectric-dependent PBE0, 6 runs (112 atoms): 434 to 572 s each on 16 vCPUs (AMD EPYC).", "melt and quench of the insulator on the channel with PET-MAD, 10 runs (292 atoms): 1,064 to 2,584 s each on 16 vCPUs (AMD EPYC).", "r²SCAN relaxation of the stack in the DFT code, 10 runs (388 atoms): 235 to 606 s each on 16 vCPUs (AMD EPYC, Intel Xeon)."]}